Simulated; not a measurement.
{"formula": "UCr6P4", "space_group": "P-6m2", "property": "electric field gradients and quadrupole couplings", "method": {"name": "r²SCAN", "program": "dft", "known_error": "In our tests on 74 crystals, none a known magnet or with a U, 83 quadrupole couplings lay typically 10% from the measured ones, but small ones can be far off, and in four salts with nearly degenerate d orbitals Fe's Mössbauer splittings were mostly 1.6 to 3 times too large."}, "notes": ["The gradients are for atoms at rest. Vzz is the tensor's principal value of largest size. A coupling is the size of eQVzz/h, for the isotope's tabulated quadrupole moment Q (Stone, IAEA, INDC(NDS)-0833, 2021). A site's number counts its element's sites in the structure's order.", "Spin–orbit coupling is left out, which can move the gradients at and beside U. In our tests it moved some heavy elements' by next to nothing, and Bi's in Bi₂Se₃ by over half.", "The remaining notes are on the crystal's structure and ground state.", "r²SCAN puts the magnetic metals Cr, Fe and Co too low in energy beside many of their compounds, so one that has been made can seem unstable, most of all where that element is among its competing phases.", "A partly filled 5f shell has several states in r²SCAN, and a calculation can end in one that is up to 0.1 eV per atom above the lowest, with another gap and another ranking of the magnetic orders. In our tests, r²SCAN's volumes for metals with moments on uranium ran from 4% too small to 7% too large.", "DFT can miss strong correlation in the 5f bands of uranium, so the real states at the Fermi level may be quite different.", "r²SCAN can give a metal moments that are too large, or that the real one lacks, and can choose the wrong order."], "caution": "Some of these results are doubtful; see the notes after them.", "structure": {"cell": {"a": 7.05, "c": 3.556}, "sites": [["U", "1a", 0, 0, 0], ["Cr", "3j", 0.5364, 0.4636, 0], ["Cr", "3k", 0.2042, 0.7958, 0.5], ["P", "1c", "1/3", "2/3", 0], ["P", "3k", 0.8149, 0.1851, 0.5]], "relaxed_in": "r²SCAN", "starting_structure": "a calculated one from the Materials Project"}, "values": {"sites": {"U": {"Vzz_1e21_V_per_m2": null}, "Cr1": {"Vzz_1e21_V_per_m2": -1.88, "asymmetry": 0.77, "Vzz_axis": "at right angles to c", "isotope": "53Cr", "quadrupole_coupling_size_MHz": 6.82, "highest_NQR_line_MHz": 3.73}, "Cr2": {"Vzz_1e21_V_per_m2": -2.26, "asymmetry": 0.01, "isotope": "53Cr", "quadrupole_coupling_size_MHz": 8.21, "highest_NQR_line_MHz": 4.1}, "P1": {"Vzz_1e21_V_per_m2": -2.5, "asymmetry": 0.1}, "P2": {"Vzz_1e21_V_per_m2": 0.63, "asymmetry": 0.35}}}, "ground_state": {"method": "r²SCAN", "program": "dft", "energy_above_hull_meV_per_atom": 23, "magnetic_order": "antiferromagnetic"}, "notes_on_the_results": {"notes": ["In 10²¹ V/m², Vzz comes out as +14.9 (asymmetry 0.87) at U. That isn't given as a value, since the f shell may be partly filled, and this calculation can't be relied on for which of its orbitals are filled.", "By Löwdin's projections, Cr1's d orbitals hold 5.13 electrons, and dxy + dx²−y² − (dxz + dyz)/2 − dz² is −0.06, with z along the axis of Vzz; Cr2's d orbitals hold 5.27 electrons, and dxy + dx²−y² − (dxz + dyz)/2 − dz² is −0.04, with z along the axis of Vzz. These counts move charge from anions to cations, so they compare only between sites with like neighbours, and to about 0.03 electron. A positive imbalance makes Vzz more positive, but uneven p orbitals, which aren't counted, often outweigh it.", "At P1 and P2, a coarser mesh of k-points may change the gradient by up to a quarter, or by 0.04 × 10²¹ V/m² where it is small.", "The gradients are those of the magnetic state, whose order, uneven filling of the orbitals or slight distortion can give a site a gradient or an asymmetry that the structure's symmetry forbids. Where it makes a site's atoms differ, the largest is given. Vzz runs from −1.88 to +1.56 at Cr1, from −2.26 to +0.84 at Cr2 and from −0.57 to +0.63 at P2. An NQR line leaves out the hyperfine field of that order, which would split it.", "Where the asymmetry is near 1, Vzz's sign and axis say little.", "The remaining notes are on the crystal's structure and ground state.", "The ground state's moments on uranium are the spins alone, without the orbital moments that spin–orbit coupling brings. The real moments on uranium, and their order, may be quite different, and in many such metals they vanish.", "In its magnetic order, a distortion shifts atoms by up to 0.06 Å, which is averaged out in the structure that is given."]}, "run_times": {"this_property": ["r²SCAN single point with electric field gradients, 2 runs (22 atoms, spin-polarised): 4.0 min (300 k-points) and 8.6 min (616 k-points) on 16 vCPUs (AMD EPYC).", "r²SCAN single point (22 atoms, 336 k-points, spin-polarised): 8.0 min on 16 vCPUs (AMD EPYC).", "Together these used 5.5 vCPU-hours."]}}